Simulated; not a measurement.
{"formula": "ZrHSeCl", "space_group": "R3m", "property": "effective masses", "method": {"name": "r²SCAN+rVV10 without spin–orbit coupling or phonons, as the bare bands' conductivity masses, averaged over each edge's carriers at 300 K", "program": "The DFT code and BoltzTraP2 26.3.1", "known_error": "In our tests against HSE06 with spin–orbit coupling, r²SCAN's mean masses were 8% off for the electrons of 12 semiconductors and 13% off for the holes of nine, which were mostly too light."}, "notes": ["A carrier's mass is the harmonic mean over directions.", "The distance to the next band is the least at one k-point, among the states within 0.1 eV of the edge.", "Coordinates of k are in the reciprocal axes of the conventional cell.", "The remaining notes are on the crystal's structure and ground state.", "The gap in r²SCAN+rVV10 is typically 20 to 30% too narrow, by our tests."], "values": {"electron_mass_mₑ": 1.2, "electron_masses_by_direction_mₑ": {"in the ab plane": 1.6, "along c": 0.78}, "electron_density_of_states_mass_mₑ": 4.5, "effective_density_of_conduction_states_at_300_K_per_cm3": 2.4e+20, "conduction_bottom_at": "near k = (0.18, 0, 0.11)", "distance_to_the_next_conduction_band_eV": 0.21, "hole_mass_mₑ": 0.77, "hole_masses_by_direction_mₑ": {"in the ab plane": 0.55, "along c": 3.2}, "hole_density_of_states_mass_mₑ": 4.0, "effective_density_of_valence_states_at_300_K_per_cm3": 2e+20, "valence_top_at": "near k = (0.08, 0.03, 1.39)", "distance_to_the_next_valence_band_eV": 0.71}, "structure": {"cell": {"a": 3.546, "c": 19.862}, "sites": [["Zr", "3a", 0, 0, 0], ["H", "3a", 0, 0, 0.3357], ["Se", "3a", 0, 0, 0.5786], ["Cl", "3a", 0, 0, 0.7551]], "relaxed_in": "r²SCAN+rVV10", "starting_structure": "a calculated one from the Alexandria database"}, "ground_state": {"method": "r²SCAN+rVV10", "program": "dft", "energy_above_hull_meV_per_atom": 0, "magnetic_order": "none"}, "run_times": {"this_property": ["r²SCAN+rVV10 single point with band energies, 6 runs (4 atoms, 196 k-points): from 3 s (bands at 2 k-points) to 9 s (bands at 320 k-points) on 4 vCPUs (AMD EPYC), summing to 38 s.", "BoltzTraP2, band interpolation and Boltzmann transport (4 atoms, 4 bands, 564 irreducible k-points): 10 s on 4 vCPUs (Intel Xeon).", "Together these used 3.2 vCPU-minutes."]}}